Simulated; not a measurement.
{"formula": "MoBr2Cl2", "space_group": "C2/m", "property": "relaxed structure and formation energy", "method": {"name": "r²SCAN+U+rVV10 (U = 2.7 eV on Mo)", "program": "dft", "known_error": "On oxides and halides with a U in our tests, it missed measured formation enthalpies by 0.03 eV per atom and volumes by 2% on average. Its competing phases and elements may have used any of our builds. Put on one zero, their energies agreed within 0.13 meV per atom in nine of ten, but about one magnetic run in fifty ended in another state."}, "notes": ["DFT took every step of the relaxation. No distortion of lower symmetry was looked for, except any that an order of spins or orbitals brings, so the crystal may be unstable against one.", "The hull is built from a list of measured and predicted phases of these elements, in the same method. Most of those were relaxed by a learned potential and then loosely by DFT, which in a few left the potential's cell as it was.", "The energies of the metals with a U, and of O₂, F₂ and Cl₂, each have a shift that is fitted to measured formation enthalpies.", "A label such as Br1 counts that element's sites, in the structure's order.", "The formation energy is relative to Mo's fitted energy, solid Br₂ and Cl₂'s fitted energy.", "Our list of phases has no other structure of this formula, so none was compared.", "Its gap is called direct or indirect in the zone of the magnetic cell, which is twice as large as the crystal's primitive cell and folds its bands.", "r²SCAN+U+rVV10 can choose the wrong magnetic order, or give one to a crystal that really has none.", "With a U, an order of the d orbitals can distort a crystal far more than it really does."], "caution": "Some of these results are doubtful; see the notes after them.", "structure": {"cell": {"a": 11.422, "b": 8.09, "c": 7.485, "beta": 129.23}, "sites": [["Mo", "4i", -0.0003, 0, -0.247], ["Br", "4i", 0.208, 0, 0.2043], ["Br", "4i", 0.2022, 0, 0.6988], ["Cl", "8j", -0.0001, 0.2862, 0.2466]], "relaxed_in": "r²SCAN+U+rVV10 (U = 2.7 eV on Mo)", "before_relaxation": {"source": "a calculated one from the Open Quantum Materials Database", "space_group": "C2/m", "cell": {"a": 12.637, "b": 6.929, "c": 8.456, "beta": 130.13}, "sites": [["Mo", "4g", 0, 0.2093, 0], ["Br", "4i", 0.2119, 0, 0.1837], ["Br", "4i", 0.3206, 0, 0.844], ["Cl", "8j", 0.0204, 0.2355, 0.2918]]}}, "values": {"formation_energy_eV_per_atom": -0.82, "energy_above_hull_meV_per_atom": 116, "band_gap_eV": 0.77, "gap_is_direct": false, "least_direct_gap_eV": 0.81, "density_g_per_cm3": 4.05, "volume_Å3_per_atom": 26.79, "magnetic_order": "antiferromagnetic", "kind_of_order_is_decided_in_this_method": true, "net_moment_μB_per_formula_unit": 0.0, "dimensions_of_bonding": 1, "is_polar": false, "nearest_neighbours_Å": {"Mo–Cl": 2.32, "Mo–Br": 2.59}, "neighbours": {"Mo": "2 Cl at 2.32 Å (180° apart) and 4 Br (2 at 2.59 and 2 at 2.63 Å) [MoCl₂Br₄ octahedron]", "Br1": "2 Mo at 2.59 and 2.63 Å (90° apart)", "Br2": "2 Mo at 2.59 and 2.63 Å (93° apart)", "Cl": "1 Mo at 2.32 Å"}, "shortest_distances_of_other_pairs_Å": {"Mo–Mo": 3.69}, "lowest_mixture_of_other_formulas": [{"formula": "MoCl3", "space_group": "C2/m", "share_of_atoms": 0.533, "formation_energy_eV_per_atom": -1.308, "structure_is_from": "the Materials Project"}, {"formula": "MoBr3", "space_group": "R-3", "share_of_atoms": 0.267, "formation_energy_eV_per_atom": -0.895, "structure_is_by_analogy": true}, {"formula": "Br2", "share_of_atoms": 0.2}], "energy_above_that_mixture_meV_per_atom": 116}, "notes_on_the_results": {"notes": ["Through its 4 Br and 2 Cl, Mo shares edges with 2 Mo.", "The strongest bonds, judged by their lengths, form chains, and the shortest contact between those is Cl–Cl at 3.46 Å.", "Occupations of the d shells' natural orbitals, out of 1 for each spin, with U = 2.7 eV on Mo: Mo, majority 0.99, 0.98, 0.48, 0.42, 0.40 and minority 0.40, 0.36, 0.22, 0.17, 0.09.", "The electrons with a U may settle in several states, and this is the lowest that a search found in this cell. The orbitals with a U have less symmetry than the starting structure, and the atoms were free to follow.", "A U works against bonds between atoms of Mo or W, and favours moments in their place. In our tests the U stretched the Mo–Mo pairs of four halides 0.6 to 0.7 Å beyond their measured lengths, which r²SCAN alone missed by 0.2 to 0.3. It stretched two other crystals' by 0.2, and left several as they were. In this crystal, atoms of Mo or W have moments, and their polyhedra share edges or faces. Not all such neighbours really bond. But if these do, their moments, their couplings and the gap may be false, and a form with shorter bonds may be more stable.", "The gap in r²SCAN+U+rVV10 may be too narrow, but a U on Mo or W can also open a gap in a crystal that is really a metal."]}, "run_times": {"relaxation_and_ground_state": ["The learned potential PET-MAD, first guess at the structure, which DFT may not use (10 atoms): 12 s on 4 vCPUs (Intel Xeon).", "r²SCAN+U+rVV10 single point, 19 runs (10 atoms): from 17 s (4×4×4 k-mesh, light settings) to 1.9 min (45 k-points, spin-polarised) on 4 vCPUs (Intel Xeon), summing to 13 min.", "r²SCAN+U+rVV10 single point, 83 runs: from 3 s (10 atoms, 72 k-points, spin-polarised, light settings) to 91 s (20 atoms, 64 k-points, spin-polarised, light settings) on 16 vCPUs, summing to 25 min.", "r²SCAN+U+rVV10 search for the lowest filling of the orbitals, 7 runs (spin-polarised, light settings): from 93 s (20 atoms, 6 k-points) to 17 min (10 atoms, 16 k-points) on 4 vCPUs (Intel Xeon), summing to 55 min.", "r²SCAN+U+rVV10 relaxation, 49 runs (spin-polarised): from 12 s (10 atoms, 32 k-points, 2 steps) to 6.8 min (40 atoms, 64 k-points, 2 steps) on 16 vCPUs, summing to 61 min.", "r²SCAN+U+rVV10 single point with band energies, 2 runs (20 atoms, 128 k-points, spin-polarised): 30 s (bands at 52 k-points) and 1.8 min (bands at 154 k-points) on 16 vCPUs.", "Together these used 28 vCPU-hours."]}}